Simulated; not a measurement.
{"formula": "(NH4)2NaRh(NO2)6", "space_group": "Fm-3", "property": "refractive index and optical absorption", "method": {"name": "r²SCAN by independent particles, moved to HSE06's gap, without excitons, local fields, phonons or spin–orbit coupling", "program": "dft", "known_error": "In our tests on 54 crystals with direct gaps over 1.2 eV, it missed the refractive index measured below the gap by 3% on average, while Abbe numbers were about a quarter too high, and absorption near the edge was often only half the measured."}, "notes": ["If this gap lies between the filled and the empty d levels of Rh, excitations within that shell can absorb light far below it.", "The onsets share the error of HSE06's gap. In our tests on 13 compounds of Ru, Rh or Os without moments, to which it gave under 2.3 eV, HSE06's gap was always wider than the measured one, by 0.35 eV on average.", "Coordinates of k are in the reciprocal axes of the conventional cell.", "The remaining notes are on the crystal's structure and ground state.", "In our tests on compounds of Rh, Ir, Pd, Pt or Au with oxygen or a halogen, the gap in r²SCAN was typically 30 to 50% narrower than HSE06's, which may itself be too wide."], "values": {"refractive_index_at_long_wavelengths": 1.82, "electronic_permittivity": 3.3, "refractive_index_at_589_nm": 1.87, "abbe_number": 22, "onset_of_direct_absorption_at_1_per_μm_eV": 4.56, "onset_above_band_gap_eV": 0.08, "onset_of_direct_absorption_at_10_per_μm_eV": 5.0, "direct_absorption_at_589_nm_per_μm": 0, "efficiency_of_an_ideal_solar_cell_0.5_μm_thick_by_direct_absorption_percent": 0.0}, "measured": ["Measured: refractive index 1.68."], "structure": {"cell": {"a": 10.509}, "sites": [["Na", "4a", 0, 0, 0], ["Rh", "4b", 0.5, 0.5, 0.5], ["N", "8c", 0.25, 0.25, 0.25], ["N", "24e", 0.3039, 0, 0], ["H", "32f", 0.306, 0.306, 0.306], ["O", "48h", 0, 0.1018, 0.2451]], "relaxed_in": "r²SCAN", "starting_structure": "a calculated one from the Materials Project"}, "ground_state": {"method": "r²SCAN", "program": "dft", "energy_above_hull_meV_per_atom": 185, "magnetic_order": "none"}, "notes_on_the_results": {"notes": ["Every transition is moved up by 1.42 eV, which makes the least direct gap 4.56 eV, as in HSE06. The band gap in HSE06 is 4.48 eV, and without phonons nothing is absorbed between the two.", "The transition across r²SCAN's least direct gap, at a point near k = (0.56, 0.44, 0.11), is weak: its Kane energy 2|p|²/m is 0.06 eV, as a mean over polarisations. The first transition at that point whose mean Kane energy is 1 eV or more lies 0.89 eV higher.", "Up to 12 eV, the mean ε₂, smoothed by 0.1 eV, has peaks of 10 at 5.4 eV, 7.5 at 6.7 eV and 2.2 at 11.8 eV."]}, "run_times": {"this_property": ["HSE06 single point with band energies (30 atoms, 16 k-points, bands at 2 k-points): 15 s on 16 vCPUs (AMD EPYC).", "r²SCAN single point with independent-particle optics (30 atoms, 4×4×4 k-mesh, 150 bands, k·p interpolation between the k-points): 31 s on 4 vCPUs (AMD EPYC).", "r²SCAN single point with independent-particle optics (30 atoms, 4×4×4 k-mesh, 1 k-point for the optics, 48 empty bands): 12 s on 4 vCPUs (AMD EPYC).", "Together these used 6.9 vCPU-minutes."]}}